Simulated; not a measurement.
{"formula": "C12H10B2N2O2", "space_group": "P2_1/c", "property": "refractive index and optical absorption", "method": {"name": "r²SCAN+rVV10 by independent particles, moved to HSE06's gap, without excitons, local fields, phonons or spin–orbit coupling", "program": "dft", "known_error": "In our tests on three crystals of molecules or rare-gas atoms the refractive index was 6 to 9% too high, partly because their relaxed cells are denser than the measured ones."}, "notes": ["Local fields, which are strong in a molecule or a molecular ion, would lower the index most along its bonds, and can halve the birefringence, though they hardly changed a carbonate's.", "The onsets rest on HSE06's gap, which is too narrow in such crystals, and leave out excitons, which lower a real edge and so take back much of that error, or reverse it. In our two tests, that gap lay 0.3 and 0.4 eV above the measured edge of absorption.", "Coordinates of k are in the reciprocal axes of the conventional cell.", "The remaining notes are on the crystal's structure and ground state.", "In a crystal of molecules, the gap in r²SCAN+rVV10 was typically 35 to 45% narrower than by G₀W₀ in our tests."], "values": {"refractive_index_at_long_wavelengths": 1.84, "electronic_permittivity": 3.39, "refractive_index_at_589_nm": 1.91, "refractive_index_at_589_nm_by_polarisation": {"at 48° from a": 1.74, "at 18° from c": 1.95, "along b": 2.03}, "birefringence_at_long_wavelengths": 0.251, "birefringence_at_589_nm": 0.296, "abbe_number": 16, "onset_of_direct_absorption_at_1_per_μm_eV": 4.09, "onset_above_band_gap_eV": 0.0, "onset_of_direct_absorption_at_10_per_μm_eV": 4.12, "direct_absorption_at_589_nm_per_μm": 0, "efficiency_of_an_ideal_solar_cell_0.5_μm_thick_by_direct_absorption_percent": 0.0}, "structure": {"cell": {"a": 9.035, "b": 6.368, "c": 10.691, "beta": 119.92}, "sites": [["C", "4e", 0.1211, 0.1903, 0.4252], ["C", "4e", 0.139, 0.2218, 0.3043], ["C", "4e", 0.1969, 0.0186, 0.5166], ["C", "4e", 0.2328, 0.0827, 0.2698], ["C", "4e", 0.2874, 0.6188, 0.9806], ["C", "4e", 0.3061, 0.5893, 0.8594], ["H", "4e", 0.0459, 0.1993, 0.9475], ["H", "4e", 0.0777, 0.1432, 0.7361], ["H", "4e", 0.1837, 0.5079, 0.1106], ["H", "4e", 0.248, 0.1066, 0.1764], ["H", "4e", 0.434, 0.7363, 0.277], ["B", "4e", 0.4443, 0.6117, 0.4754], ["O", "4e", 0.37, 0.7017, 0.5522], ["N", "4e", 0.4027, 0.7446, 0.3553]], "relaxed_in": "r²SCAN+rVV10", "starting_structure": "a measured one from the Crystallography Open Database"}, "ground_state": {"method": "r²SCAN+rVV10", "program": "dft", "energy_above_hull_meV_per_atom": 258, "magnetic_order": "none"}, "notes_on_the_results": {"notes": ["Every transition is moved up by 0.73 eV, which makes the least direct gap 4.09 eV, as in HSE06. That is also its band gap.", "The transition across r²SCAN+rVV10's least direct gap, at the zone-boundary point k = (0.5, 0, 0), is allowed: its Kane energy 2|p|²/m is 2.62 eV, as a mean over polarisations. That is summed over the 2 transitions within about 0.03 eV of the lowest.", "Some polarisation reaches 1 per μm at 4.09 eV, and at 4.35 eV all of them do, a spread of 0.26 eV. The first polarisation lies along b and the last along c, 90° apart.", "Up to 11 eV, the mean ε₂, smoothed by 0.1 eV, has peaks of 4.9 at 4.5 eV, 4.4 at 5.9 eV, 4.0 at 6.5 eV and 1.4 at 8.2 eV."]}, "run_times": {"this_property": ["HSE06 single point with band energies (56 atoms, 12 k-points, bands at 7 k-points): 35 s on 16 vCPUs (Intel Xeon).", "r²SCAN+rVV10 single point with independent-particle optics (56 atoms, 36 k-points, 18-point k-mesh for the optics, 218 bands, k·p interpolation between the k-points): 49 s on 16 vCPUs (Intel Xeon).", "r²SCAN+rVV10 single point with independent-particle optics (56 atoms, 36 k-points, 1 k-point for the optics, 78 empty bands): 36 s on 16 vCPUs (Intel Xeon).", "Together these used 32 vCPU-minutes."]}}